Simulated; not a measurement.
{"formula": "K2AuPuO6", "space_group": "I4/mmm", "property": "relaxed structure and formation energy", "method": {"name": "r²SCAN+U (U = 1 eV on Pu)", "program": "dft", "known_error": "On 18 oxides and halides of Np and Pu in our tests, each left out of the fit of its elements' energies, it missed measured formation enthalpies by 0.04 eV per atom on average, but, partly against estimated enthalpies, it put some halides 0.05 to 0.27 too low."}, "notes": ["A learned potential took the relaxation's first steps, and DFT finished it. No distortion of lower symmetry was looked for, except any that an order of spins or orbitals brings, so the crystal may be unstable against one.", "The values with spin–orbit coupling rest on a further run, with no atom moved and the spins started along c. All the others leave it out.", "The hull is built from a list of measured and predicted phases of these elements, in the same method. Most of those were relaxed by a learned potential and then loosely by DFT, which in a few left the potential's cell as it was.", "The energies of the metals with a U, and of O₂, F₂ and Cl₂, each have a shift that is fitted to measured formation enthalpies.", "The density takes Pu's mass number as 244.", "A label such as O1 counts that element's sites, in the structure's order.", "The formation energy is relative to bcc K, fcc Au, Pu's fitted energy and O₂'s fitted energy.", "Our list of phases has no other structure of this formula, so none was compared.", "The moments on plutonium are the spins alone, without the orbital moment, which opposes the spin and is usually as large or larger. The real moments on plutonium, and their order, may be quite different, or they may vanish.", "Plutonium has no stable isotope, so this crystal is radioactive.", "Its gap is called direct or indirect in the zone of the magnetic cell, which is twice as large as the crystal's primitive cell and folds its bands.", "The formation energy isn't corrected for spin–orbit coupling.", "In our tests on NpO₂ and PuO₂, the gap in r²SCAN+U was 0.9 to 1.4 eV too narrow (against the measured gaps in McCleskey et al., J. Appl. Phys. 113, 013515, 2013).", "With spin–orbit coupling a gap in r²SCAN+U is usually too narrow, so it needn't be nearer the real one than the gap without.", "r²SCAN+U can choose the wrong magnetic order, or give one to a crystal that really has none."], "caution": "Some of these results are doubtful; see the notes after them.", "values": {"formation_energy_eV_per_atom": -1.765, "energy_above_hull_meV_per_atom": 61, "band_gap_eV": 0.9, "gap_is_direct": false, "least_direct_gap_eV": 0.99, "density_g_per_cm3": 6.6, "volume_Å3_per_atom": 15.48, "magnetic_order": "antiferromagnetic", "kind_of_order_is_decided_in_this_method": true, "net_moment_μB_per_formula_unit": 0.0, "band_gap_with_spin_orbit_eV": 0.71, "dimensions_of_bonding": 3, "is_polar": false, "nearest_neighbours_Å": {"Pu–O": 1.83, "Au–O": 1.97, "K–O": 2.91}, "neighbours": {"K": "12 O (4 at 2.91 and 8 at 3.11 Å) [distorted KO₁₂ cuboctahedron]", "Au": "4 O at 1.97 Å [AuO₄ square]", "Pu": "6 O (2 at 1.83 and 4 at 2.08 Å, the nearest two 180° apart) [PuO₆ octahedron, uneven bonds]", "O1": "1 Pu at 1.83 Å and 4 K at 2.91 Å", "O2": "1 Au at 1.97 Å, 1 Pu at 2.08 Å and 4 K at 3.11 Å"}, "shortest_distances_of_other_pairs_Å": {"K–Au": 3.71, "K–Pu": 3.71}, "lowest_mixture_of_other_formulas": [{"formula": "K2Pu2O7", "space_group": "P-1", "share_of_atoms": 0.55, "formation_energy_eV_per_atom": -2.598, "structure_is_by_analogy": true}, {"formula": "KAuO2", "space_group": "Cmce", "share_of_atoms": 0.4, "formation_energy_eV_per_atom": -0.991, "structure_is_from": "our own calculations"}, {"formula": "O2", "share_of_atoms": 0.05}], "energy_above_that_mixture_meV_per_atom": 61}, "structure": {"cell": {"a": 5.729, "c": 9.432}, "sites": [["K", "4d", 0, 0.5, 0.25], ["Au", "2a", 0, 0, 0], ["Pu", "2b", 0, 0, 0.5], ["O", "4e", 0, 0, 0.3061], ["O", "8h", 0.2429, 0.2429, 0]], "relaxed_in": "r²SCAN+U (U = 1 eV on Pu)", "before_relaxation": {"source": "a calculated one from the Alexandria database", "space_group": "I4/mmm", "cell": {"a": 5.778, "c": 9.803}, "sites": [["K", "4d", 0, 0.5, 0.25], ["Au", "2a", 0, 0, 0], ["Pu", "2b", 0, 0, 0.5], ["O", "4e", 0, 0, 0.3089], ["O", "8h", 0.2447, 0.2447, 0]]}}, "notes_on_the_results": {"notes": ["Through its 4 O, Au shares corners with 4 Pu. Through its 6 O, Pu shares corners with 4 Au. That count leaves out K.", "Occupations of the f shells' natural orbitals, out of 1 for each spin, with U = 1 eV on Pu: Pu, majority 0.99, 0.64, 0.34 × 2, 0.28 × 3 and minority 0.56, 0.26 × 3, 0.24, 0.23, 0.00. These 5f orbitals are found without spin–orbit coupling, which would mix them, so the real states are combinations of them.", "The electrons with a U may settle in several states, and this is the lowest that a search found in this cell."]}, "run_times": {"relaxation_and_ground_state": ["The learned potential PET-OMat, first guess at the structure, which DFT may not use (10 atoms): 9 s on 4 vCPUs (AMD EPYC).", "r²SCAN+U single point, 11 runs: from 15 s (10 atoms, 5×5×5 k-mesh, light settings) to 2.0 min (20 atoms, 64 k-points, spin-polarised, light settings) on 4 vCPUs (Intel Xeon), summing to 7.1 min.", "r²SCAN+U single point, 3 runs (spin-polarised): from 22 s (10 atoms, 75 k-points) to 72 s (20 atoms, 128 k-points) on 16 vCPUs (Intel Xeon), summing to 2.0 min.", "r²SCAN+U search for the lowest filling of the orbitals, 2 runs (spin-polarised, light settings): 25 s (10 atoms, 16 k-points) and 25 s (20 atoms, 15 k-points) on 4 vCPUs.", "r²SCAN+U relaxation (10 atoms, 5×5×5 k-mesh, spin-polarised, 6 steps): 31 s on 16 vCPUs (Intel Xeon).", "r²SCAN+U single point with band energies, 4 runs (20 atoms, spin-polarised): from 19 s (50 k-points, bands at 10 k-points) to 1.7 min (128 k-points, bands at 68 k-points) on 16 vCPUs, summing to 4.3 min.", "r²SCAN+U+SOC single point with band energies, 2 runs (20 atoms, 50 k-points): 3.3 min (bands at 10 k-points) and 30 min (with a search for the band edges over many further k-points) on 16 vCPUs (Intel Xeon).", "Together these used 11 vCPU-hours."]}}